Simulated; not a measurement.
{"formula": "BaCe2NpN5", "space_group": "Immm", "property": "Mössbauer parameters", "of": {"nucleus": "237Np"}, "method": {"name": "r²SCAN", "program": "dft", "known_error": "In our tests its isomer shifts missed 6 measured ones by 6 mm/s on average, of a range of 92."}, "notes": ["The parameters are for atoms at rest. They are calculated with harder PAW data than usual. Velocities are for the γ ray of 59.54 keV. The coupling is eQVzz, for the ground level's tabulated quadrupole moment Q of +3886 mb (Stone, IAEA, INDC(NDS)-0833, 2021).", "The isomer shift is against NpAl₂, from the density at the nucleus by a straight line that is fitted to the measured shifts of 6 sites. So few sites, of which only one is in a metal, make the known error itself unsure. The one of Np(VI) was missed by 16 mm/s when it was left out of the fit. We haven't compared this nucleus's calculated couplings with measured ones.", "Spin–orbit coupling is left out, which can move the gradients at and beside Ce and Np. In our tests it moved some heavy elements' by next to nothing, and Bi's in Bi₂Se₃ by over half.", "The gradients are those of the magnetic state, whose order, uneven filling of the orbitals or slight distortion can give a site a gradient or an asymmetry that the structure's symmetry forbids.", "The remaining notes are on the crystal's structure and ground state.", "r²SCAN leaves the 4f electron of trivalent Ce at the Fermi level, which can make an insulator a metal. A partly filled 4f shell has several states in r²SCAN, and a calculation can end in one that is up to 0.1 eV per atom above the lowest.", "A partly filled 5f shell has several states in r²SCAN, and a calculation can end in one that is up to 0.1 eV per atom above the lowest, with another gap and another ranking of the magnetic orders.", "The ground state's moments on neptunium are the spins alone, without the orbital moments that spin–orbit coupling brings. The real moments on neptunium, and their order, may be quite different, or they may vanish.", "r²SCAN puts the filled 5f levels of neptunium too high and the empty ones too low, so the real gap may be much wider than r²SCAN's.", "r²SCAN can choose the wrong magnetic order, or give one to a crystal that really has none."], "structure": {"cell": {"a": 4.143, "b": 6.168, "c": 11.783}, "sites": [["Ba", "2a", 0, 0, 0], ["Ce", "4j", 0.5, 0, 0.2779], ["Np", "2c", 0.5, 0.5, 0], ["N", "2d", 0.5, 0, 0.5], ["N", "8l", 0, 0.2327, 0.3573]], "relaxed_in": "r²SCAN", "starting_structure": "a calculated one from the Alexandria database"}, "values": {"sites": {"Np": {"isomer_shift_mm_per_s": -54, "quadrupole_coupling_mm_per_s": null}}}, "ground_state": {"method": "r²SCAN", "program": "dft", "energy_above_hull_meV_per_atom": 7, "magnetic_order": "antiferromagnetic"}, "notes_on_the_results": {"notes": ["At Np the calculation gives a quadrupole coupling eQVzz of −91.21 mm/s, from Vzz = −46.6 along c and η = 0.46, with Vzz in 10²¹ V/m².", "No quadrupole coupling is given as a value, since the f shell may be partly filled, and this calculation can't be relied on for which of its orbitals are filled.", "No hyperfine field is given, since at Np it usually comes mostly from the 5f electrons' orbital moment, which needs spin–orbit coupling."]}, "run_times": {"this_property": ["r²SCAN single point with electric field gradients (18 atoms, 324 k-points, spin-polarised, 800 eV cutoff): 5.6 min on 16 vCPUs (Intel Xeon)."]}}